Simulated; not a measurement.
{"formula": "Ga4Sb3As", "space_group": "I-42m", "property": "point defect", "of": {"defect": "As on Ga's site"}, "method": {"name": "DD-RSH-CAM supercell at one k-point, with the atoms held where r²SCAN+rVV10 left them after a search in PBEsol, and corrected for its size", "program": "Our DFT code for the hybrid's energies, with VASP 6.6.1 for the search and the defect's orbitals, our DFT code for the band gap and the permittivities, and pydefect 0.10.1 for the correction", "known_error": "This sort of defect wasn't checked systematically, but donors' levels deeper than 0.1 eV were 0.4 eV from measured ones on average, and anion vacancies' 0.2 eV. Those checks against measurement, and any on this hybrid's levels in the notes, took its energies from VASP, and weren't repeated with our DFT code's, which are used here."}, "notes": ["Those differ slightly, which adds to the error of any difference between the runs, and can by itself fail a check.", "Only the nearest neighbours are listed, so longer bonds may be left out.", "The remaining notes are on the crystal's structure and ground state.", "Without spin–orbit coupling, a narrow gap in r²SCAN+rVV10 of a compound of Sb, Te, Hg or Tl can be too wide as well as too narrow.", "With spin–orbit coupling a gap in r²SCAN+rVV10 is usually too narrow, so it needn't be nearer the real one than the gap without."], "caution": "Some of these results are doubtful; see the notes after them.", "structure": {"cell": {"a": 5.991, "c": 11.97}, "sites": [["Ga", "8i", 0.2371, 0.2371, 0.3794], ["Sb", "2a", 0, 0, 0], ["Sb", "4d", 0, 0.5, 0.25], ["As", "2b", 0, 0, 0.5]], "relaxed_in": "r²SCAN+rVV10", "starting_structure": "a calculated one from the Open Quantum Materials Database"}, "values": {"host_band_gap_eV": 0.94, "stable_charges": [2, 1, 0], "further_charges_may_be_stable": true, "transition_levels": [{"charges": "+2/+1", "above_valence_band_eV": 0.18, "below_conduction_band_eV": 0.76}, {"charges": "+1/0", "above_valence_band_eV": 0.51, "below_conduction_band_eV": 0.43}]}, "ground_state": {"method": "r²SCAN+rVV10", "program": "our DFT code", "energy_above_hull_meV_per_atom": 15, "magnetic_order": "none"}, "notes_on_the_results": {"notes": ["Charges from +2 to 0 were calculated, in a supercell of 48 atoms whose images lie 11.2 Å apart. There, at one mean-value k-point, away from Γ, VASP relaxed seven defect structures with PBEsol, and then, with r²SCAN+rVV10, the best at each charge that the defect held. A relaxation stops, often at its first step in the second functional, once it is predicted to gain under 4 meV more in the first or 8 meV in the second, and that gain is counted. One that runs out of steps may have up to 50 meV left. The size correction (after Kumagai and Oba) uses a static permittivity of 14.6, from our DFT code's perturbation theory with r²SCAN. That functional gives this crystal a direct gap of only 0.52 eV, so the permittivity is a rough one, from a coarse k-mesh that avoids the points of high symmetry.", "VASP then ran DD-RSH-CAM on three of the defect's structures and on the perfect cell, with the atoms held. Those are the states that were stable in r²SCAN or might become so, and the hybrid hasn't tested any other charge. The valence-band top is the perfect cell's highest level, moved by r²SCAN's step from its k-point to the true top, and the gap of 0.9 eV is DD-RSH-CAM's by our DFT code. These values leave out spin–orbit coupling, which narrows the ground state's gap by 0.19 eV. DD-RSH-CAM's share of exact exchange falls from 100% at short range to 7% at long range, which is the inverse of the crystal's electronic permittivity, and is half way between at 0.4 Å. Our DFT code then ran each of VASP's DD-RSH-CAM supercells again, with its own PAW files, starting from VASP's spins, and sought no other spin. The hybrid's energies and forces, the potentials for its size corrections and the perfect cell's levels are all our DFT code's. VASP's runs give only the shapes and heights of the defect's orbitals, which decide whether a state counts, and the atoms' shares of the spin.", "As the Fermi level rises through the gap, the defect's charge goes from +2 to +1, then 0. (+2/+1) lies 0.18 eV above the valence-band top and 0.76 eV below the conduction-band bottom. (+1/0) lies 0.51 eV above the valence-band top and 0.43 eV below the conduction-band bottom. No negative state was found to be stable in the gap.", "Counting from the valence-band top, the study from r²SCAN+rVV10's energies, in HSE06's gap of 0.9 eV, has (+2/+1) at 0.04 eV; (+1/0) at 0.41 eV. That puts (+2/+1) 0.83 eV and (+1/0) 0.47 eV below HSE06's conduction-band bottom.", "At a charge of +2, it has 1 As at 2.53 Å and 3 Sb at 2.69 Å, where Ga had 1 As at 2.47 Å and 3 Sb at 2.63 to 2.65 Å. At a charge of +1, with one unpaired electron and 75% of the atoms' spin on two As and three Sb, it has 1 As at 2.60 Å and 3 Sb at 2.71 to 2.73 Å, where Ga had 1 As at 2.47 Å and 3 Sb at 2.63 to 2.65 Å. At a charge of 0, it has 1 As at 2.65 Å and 3 Sb at 2.73 to 2.76 Å, where Ga had 1 As at 2.47 Å and 3 Sb at 2.63 to 2.65 Å.", "No run was made at a negative charge, since the search stops where PBEsol shows no level of the defect's own for more electrons, so such a state isn't ruled out. That near the valence-band top, and at so high a charge, (+2/+1) may not lie in the gap at all, given the error of the correction for the cell's size."]}, "run_times": {"this_property": ["Our DFT code, r²SCAN DFPT permittivity and Born charges with their ground state (8 atoms, 200 k-points, further k-points of its own for the field's response): 71 s on 16 vCPUs (AMD EPYC).", "Our DFT code, RPA@r²SCAN dielectric matrix at one q-point with its ground state (8 atoms, 4 k-points, 896 empty bands, 150 eV screening cutoff): 16 s on 16 vCPUs (AMD EPYC).", "Our DFT code, DD-RSH-CAM single point (8 atoms, 75 k-points): 37 s on 16 vCPUs (AMD EPYC).", "Our DFT code, DD-RSH-CAM's screened stand-in single point with band energies (8 atoms, 75 k-points, bands at 1 k-point): 57 s on 16 vCPUs (AMD EPYC).", "Our DFT code, r²SCAN single point, 2 runs (8 atoms): 8 s (75 k-points) and 8 s (200 k-points) on 4 vCPUs (Intel Xeon 6975P-C).", "Our DFT code, r²SCAN single point with band energies, 3 runs (8 atoms): from 7 s (147 k-points, bands at 3 k-points) to 19 s (147 k-points, bands at 70 k-points) on 4 vCPUs, summing to 34 s.", "Our DFT code, HSE06 single point with band energies (8 atoms, 75 k-points, bands at 1 k-point): 43 s on 16 vCPUs (AMD EPYC).", "Our DFT code, r²SCAN DFPT permittivity and Born charges with their ground state (8 atoms, 75 k-points): 12 min on 4 vCPUs (AMD EPYC).", "Our DFT code, r²SCAN DFPT Γ-point phonons with their ground state (8 atoms, 75 k-points): 5.8 min on 16 vCPUs (AMD EPYC).", "pydefect, finite-size charge corrections, 9 runs: 2 to 3 s each on 4 vCPUs (AMD EPYC), summing to 20 s.", "Our DFT code, DD-RSH-CAM single point of a supercell, 4 runs (48 atoms, 1 k-point): from 87 s to 7.5 min (spin-polarised) on 4 vCPUs (Intel Xeon), summing to 15 min.", "Its runs, timed or not, include those on the perfect crystal, and the semilocal search for the defect's structures."]}}